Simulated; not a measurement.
{"formula": "Zr4CuO2", "space_group": "Cmcm", "property": "orbital make-up of the electronic states", "method": {"name": "r²SCAN, with Löwdin's projections of the states", "program": "our DFT code", "known_error": "In our tests on 61 crystals, our DFT code and VASP agreed within 0.05 eV on a centre and 1 point on a share nine times in ten, but another choice of orbitals often changes a share by 10 to 60% of itself, and typically moves a centre by 0.1 eV, or by 0.3 for an early metal's d and 0.7 for a metal's p."}, "notes": ["Our DFT code projects the states on free atoms' orbitals, made orthogonal by Löwdin's method, and our own script averages over energy, so counts and shares are approximate.", "A shell's centre is the mean energy of the middle 80% of its filled states, over all its element's atoms, and its marks are the means around their 10% and 90% points. Its count includes its share of the bonds, so a formally empty shell has one too.", "What a shell has below the lowest energy that is counted, as in the 2s bands of N, O and F, is left out, so its count can be short.", "Energies are from the Fermi level, and states are counted down to −12 eV. A shell may have gaps between its marks, so its centre is a mean and needn't be a level. Weight in a distant band can pull a mark far out, and the centre too.", "Densities of states are of both spins, and are converged to about 5%, except beside narrow peaks and in dips. Those at the Fermi level are averaged over about 0.1 eV, so beside a steep edge they take in its tail.", "The rest of the states lies in shells that aren't named, such as most elements' outer s, or in no orbital, as between the atoms. Most metals' empty p shells aren't projected on, so their neighbours' counts and shares take in part of that weight.", "The remaining notes are on the crystal's structure and ground state.", "r²SCAN binds monovalent Cu in oxides too weakly against divalent Cu and the metal, by about 0.1 eV for each Cu atom in our test against measurement. So it makes Cu₂O unstable against CuO and Cu, though the real one is stable."], "values": {"filled_shells": {"Zr 4d": {"electrons_per_atom": 2.9, "centre_eV": -2.48, "lower_mark_eV": -7.3, "upper_mark_eV": -0.5}, "Cu 3d": {"electrons_per_atom": 9.6, "centre_eV": -3.83, "lower_mark_eV": -4.1, "upper_mark_eV": -3.0}, "O 2p": {"electrons_per_atom": 4.8, "centre_eV": -7.27, "lower_mark_eV": -8.0, "upper_mark_eV": -6.0}}, "states_at_the_fermi_level_per_eV_per_atom": 0.45, "mean_states_per_eV_per_atom_in_ranges_from_the_fermi_level": {"−1.5 to 0 eV": 0.53, "−0.3 to 0 eV": 0.42, "0 to 0.3 eV": 0.45, "0 to 1.5 eV": 0.61}, "shares_at_the_fermi_level_percent": {"Zr 4d": 85, "Cu 3d": 4, "O 2p": 4, "the rest": 8}, "states_at_the_fermi_level_per_eV_per_atom_of_its_element": {"Zr 4d": 0.66, "Cu 3d": 0.12, "O 2p": 0.056}}, "structure": {"cell": {"a": 3.395, "b": 11.008, "c": 11.356}, "sites": [["Zr", "4a", 0, 0, 0], ["Zr", "4c", 0, 0.4328, 0.25], ["Zr", "8f", 0, 0.2627, 0.6076], ["Cu", "4c", 0, 0.1177, 0.25], ["O", "8f", 0, 0.3752, 0.0635]], "relaxed_in": "r²SCAN", "starting_structure": "a calculated one from the Alexandria database"}, "ground_state": {"method": "r²SCAN", "program": "our DFT code", "energy_above_hull_meV_per_atom": 52, "magnetic_order": "none"}, "notes_on_the_results": {"notes": ["Within 1.5 eV of the Fermi level the density of states, per eV and atom and averaged over about 0.1 eV, is highest (0.94) at −1.00 eV. It stays above half of that from −2.43 to −0.78 eV. Within 1.5 eV of the Fermi level it is lowest (0.29) at −0.50 eV."]}, "run_times": {"this_property": ["Our DFT code, r²SCAN single point with density of states (14 atoms, 363 k-points, 2,400-point k-mesh for the density of states): 52 s on 16 vCPUs (AMD EPYC)."]}}